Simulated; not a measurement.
{"formula": "KPbInCl4", "space_group": "I4mm", "property": "orbital make-up of the electronic states", "method": {"name": "r²SCAN+rVV10, with Löwdin's projections of the states", "program": "our DFT code", "known_error": "In our tests on 61 crystals, our DFT code and VASP agreed within 0.05 eV on a centre and 1 point on a share nine times in ten, but another choice of orbitals often changes a share by 10 to 60% of itself, and typically moves a centre by 0.1 eV, or by 0.3 for an early metal's d and 0.7 for a metal's p."}, "notes": ["Our DFT code projects the states on free atoms' orbitals, made orthogonal by Löwdin's method, and our own script averages over energy, so counts and shares are approximate.", "A shell's centre is the mean energy of the middle 80% of its filled states, over all its element's atoms, and its marks are the means around their 10% and 90% points. Its count includes its share of the bonds, so a formally empty shell has one too.", "Energies are from the valence-band top, and states are counted down to −17 eV. A shell may have gaps between its marks, so its centre is a mean and needn't be a level. Weight in a distant band can pull a mark far out, and the centre too.", "The shares of the highest filled and the lowest empty state are means over any states that are degenerate with them. Those within 0.3 eV can differ, since a flatter band nearby can outweigh that state.", "The rest of the states lies in shells that aren't named, such as most elements' outer s, or in no orbital, as between the atoms. Most metals' empty p shells aren't projected on, so their neighbours' counts and shares take in part of that weight.", "These states are calculated without spin–orbit coupling, which would split In 5p and Pb 6p.", "The remaining notes are on the crystal's structure and ground state.", "Without spin–orbit coupling, the gap in r²SCAN+rVV10 of a halide of Tl or Pb is typically about 10% too narrow.", "With spin–orbit coupling a gap in r²SCAN+rVV10 is usually too narrow, so it needn't be nearer the real one than the gap without."], "values": {"filled_shells": {"K 3p": {"electrons_per_atom": 6.0, "centre_eV": -12.78, "lower_mark_eV": -12.8, "upper_mark_eV": -12.7}, "Pb 6s": {"electrons_per_atom": 1.9, "centre_eV": -6.3, "lower_mark_eV": -9.0, "upper_mark_eV": -0.7}, "Pb 6p": {"electrons_per_atom": 1.3, "centre_eV": null, "lower_mark_eV": null, "upper_mark_eV": -2.1}, "In 5s": {"electrons_per_atom": 1.9, "centre_eV": -2.53, "lower_mark_eV": -4.3, "upper_mark_eV": -0.7}, "In 5p": {"electrons_per_atom": 0.7, "centre_eV": null, "lower_mark_eV": null, "upper_mark_eV": -0.8}, "Cl 3p": {"electrons_per_atom": 5.6, "centre_eV": -2.38, "lower_mark_eV": -3.9, "upper_mark_eV": -1.4}}, "shares_within_0.3_eV_of_the_valence_band_top_percent": {"Cl 3p": 65, "Pb 6s": 28, "Pb 6p": 2, "In 5s": 1, "In 5p": 1, "the rest": 2}, "shares_within_0.3_eV_of_the_conduction_band_bottom_percent": {"In 5p": 71, "Pb 6p": 13, "Cl 3p": 8, "the rest": 7}, "shares_of_the_highest_filled_state_percent": {"Cl 3p": 67, "Pb 6s": 30, "Pb 6p": 1, "the rest": 2}, "shares_of_the_lowest_empty_state_percent": {"In 5p": 80, "Cl 3p": 7, "Pb 6p": 6, "the rest": 6}}, "structure": {"cell": {"a": 5.506, "c": 15.993}, "sites": [["K", "2a", 0, 0, 0], ["Pb", "2a", 0, 0, 0.3629], ["In", "2a", 0, 0, 0.7152], ["Cl", "2a", 0, 0, 0.1896], ["Cl", "2a", 0, 0, 0.553], ["Cl", "4b", 0, 0.5, 0.3936]], "relaxed_in": "r²SCAN+rVV10", "starting_structure": "a calculated one from the Alexandria database"}, "ground_state": {"method": "r²SCAN+rVV10", "program": "our DFT code", "energy_above_hull_meV_per_atom": 135, "magnetic_order": "none"}, "notes_on_the_results": {"notes": ["Part of Pb 6p lies far down, among the s bands, which pull its lower mark down to −14.9 eV, and can pull its centre too, which comes out at −5.39 eV, so neither is given as a value.", "Part of In 5p lies far down, among the s bands, which pull its lower mark down to −14.6 eV, and can pull its centre too, which comes out at −3.86 eV, so neither is given as a value.", "The highest energy at which K 3p holds most of the states is −12.72 eV, and the next band begins 4.50 eV above that."]}, "run_times": {"this_property": ["Our DFT code, r²SCAN+rVV10 single point with density of states (7 atoms, 5×5×5 k-mesh, 11×11×11 k-mesh for the density of states): 11 s on 16 vCPUs (AMD EPYC)."]}}